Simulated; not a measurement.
{"formula": "Sr6Bi2PSe", "space_group": "P2_1/c", "property": "magnetic ground state among collinear orders", "method": {"name": "r²SCAN+rVV10", "program": "dft", "known_error": "On metals with no moment on V to Ni or in an f shell in our tests, it told rightly whether a magnet has a net moment or is an antiferromagnet in 4 of 7, gave moments to 7 of 18 that have no magnetic order, and made weak magnets' moments several times too large. Its competing phases and elements may have used any of our builds. Put on one zero, their energies agreed within 0.13 meV per atom in nine of ten, but about one magnetic run in fifty ended in another state."}, "notes": ["The moments are spins alone, and a site's is that within a sphere whose radius is about 0.4 of its atom's shortest bond.", "A label such as Sr1 counts that element's sites, in the structure's order.", "The values with spin–orbit coupling rest on a further run, with no atom moved and the spins started along c. All the others leave it out.", "The polarisation is averaged over about 0.1 eV."], "caution": "Some of these results are doubtful; see the notes after them.", "structure": {"cell": {"a": 7.641, "b": 8.651, "c": 13.505, "beta": 124.2}, "sites": [["Sr", "4e", 0.1185, 0.0459, 0.2456], ["Sr", "4e", 0.2347, 0.6971, 0.0612], ["Sr", "4e", 0.3789, 0.1834, 0.0613], ["Bi", "4e", 0.2896, 0.0944, 0.7479], ["P", "2a", 0, 0, 0], ["Se", "2d", 0.5, 0, 0.5]], "relaxed_in": "r²SCAN+rVV10", "starting_structure": "a calculated one from the Alexandria database"}, "values": {"magnetic_order": "ferromagnetic", "kind_of_order_is_decided_in_this_method": false, "net_moment_μB_per_formula_unit": 0.98, "magnetisation_T": 0.031, "site_moments_μB": {"Sr1": 0.03}, "spin_polarisation_at_fermi_level_percent": 91, "with_spin_orbit": {"net_spin_moment_μB_per_formula_unit": 0.97}, "without_it_on_the_same_k_points": {"net_spin_moment_μB_per_formula_unit": 0.97}, "list_of_orders": [{"order": "parallel spins", "energy_meV_per_magnetic_atom": 0}, {"order": "no moments", "energy_meV_per_magnetic_atom": 17.3}]}, "ground_state": {"method": "r²SCAN+rVV10", "program": "dft", "energy_above_hull_meV_per_atom": 88}, "notes_on_the_results": {"notes": ["A rougher run with slight opposed spins ended close enough in energy to parallel spins that those may not be the lowest, so the kind of order isn't decided.", "By their coarse meshes of k-points, the list's energies can be several meV off.", "DFT often gives a metal weak moments that the real one lacks, so this one's may not be real.", "This is the lowest state found from nine collinear starts. The list's distances and energies, per Sr, are from rougher runs with fewer k-points, on the structure relaxed from parallel spins. With the two compared states relaxed and with the full k-points, the best other state lies 16.3 meV per Sr higher. Most of the moment lies outside the spheres of the atoms that count as magnetic, so these energies aren't couplings between those atoms' spins. One rougher run, whose opposed spins are slight within the atomic spheres, ended 4.1 meV per Sr above parallel spins, and isn't counted among the other states. So parallel spins may lead by less or not at all."]}}